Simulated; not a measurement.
{"formula": "Ag2GeO3", "space_group": "P2_12_12_1", "property": "Pockels effect", "method": {"name": "r²SCAN perturbation theory for χ⁽²⁾, the Raman tensors, the Born charges and the vibrations at Γ, in a clamped cell at 0 K and at low optical frequency", "program": "The DFT code, with our own scripts for combining those by Veithen, Gonze and Ghosez's formula", "known_error": "The error of these figures isn't known, since our tests against measurement counted no such run."}, "notes": ["The remaining notes are on the crystal's structure and ground state.", "r²SCAN puts Cu's and Ag's filled d levels too high, so such a compound's gap is typically 0.8 to 1.5 eV too narrow, and can close."], "caution": "Some of these results are doubtful; see the notes after them.", "structure": {"cell": {"a": 4.655, "b": 6.985, "c": 10.569}, "sites": [["Ag", "4a", 0.0174, 0.1039, 0.2729], ["Ag", "4a", 0.0905, 0.1292, 0.6245], ["Ge", "4a", 0.019, 0.6319, 0.5646], ["O", "4a", 0.1516, 0.9154, 0.959], ["O", "4a", 0.1945, 0.6436, 0.7107], ["O", "4a", 0.2279, 0.3282, 0.9404]], "relaxed_in": "r²SCAN", "starting_structure": "a calculated one from the Materials Project"}, "values": {"largest_r_pm_per_V": null, "largest_n3r_pm_per_V": null, "largest_n3r_over_the_permittivity_along_the_field_pm_per_V": null}, "ground_state": {"method": "r²SCAN", "program": "dft", "energy_above_hull_meV_per_atom": 15, "magnetic_order": "none"}, "notes_on_the_results": {"notes": ["This run failed a check, so its figures are only in these notes, as calculated, and aren't given as values. In r²SCAN the least direct gap is only 0.51 eV, under our limit of 0.7 eV, below which a response of third order depends strongly on the gap, and may not be converged.", "The electrons' response keeps r²SCAN's own gap, which is about 0.4 eV on its k-mesh, though a mesh can miss the band edges. The cell is clamped, as above its acoustic resonances, so the part that a piezoelectric strain adds is left out.", "r in pm/V, with its electrons' and its ions' parts in brackets, and x, y and z along a, b and c: r₆₃ = +1.01 (+0.36, +0.65), r₅₂ = +0.96 (+0.40, +0.56), r₄₁ = +0.11 (+0.37, −0.25), and symmetry gives the rest.", "The largest coefficient for any polarisation of the light and direction of the field is 1.01 pm/V, for light polarised at θ = 90° from z and φ = 45° from x, and a field along c. The clamped permittivity along that field is 9.82.", "Of that coefficient, taken as positive, the electrons give +0.36 pm/V and the ions +0.65. The ions' largest parts come from the vibrations at 82 cm⁻¹ (+0.57 pm/V, with its kinetic energy 86% on Ag), 216 cm⁻¹ (+0.46 pm/V, with 94% on O) and 408 cm⁻¹ (−0.38 pm/V, with 86% on O and 10% on Ag).", "The electrons' refractive index n at low frequency is 2.290 for light polarised along a, 2.395 along b and 2.260 along c. A field E changes the refractive index n by −n³rE/2.", "The product n³r reaches 12.9 pm/V, for about the same light and field as r.", "The ratio of n³r to the clamped permittivity along the field reaches 1.32 pm/V, for about the same light and field as r."]}, "run_times": {"this_property": ["r²SCAN DFPT Raman tensors and χ⁽²⁾ with their ground state (24 atoms, 60 k-points, 480-point k-mesh for the density and further k-points of its own for the field's response): 74 min on 16 vCPUs (AMD EPYC).", "r²SCAN DFPT Γ-point phonons, permittivity and Born charges with their ground state (24 atoms, 120 k-points, 440-point k-mesh for the density and further k-points of its own for the field's response): 43 min on 16 vCPUs (Intel Xeon).", "Together these used 31 vCPU-hours."]}}